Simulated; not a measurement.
{"material": "amorphous In₅₁Si₂₆Sn₂₃ oxide", "nominal_atomic_percent": {"In": 18.58, "O": 63.57, "Si": 9.47, "Sn": 8.38}, "how_its_cells_were_made": "The learned potential PET-MAD-S 1.6 cooled 6 melts of about 97 atoms (starting temperature 3400 to 4200 K) at 74 to 92 K/ps, with its pressure corrected to DFT's, to 45% of their starting temperature, and then to 300 K in a few ps. VASP, in r²SCAN+rVV10 without spin, then relaxed each glass's atoms and volume at 0 K. Springs kept the hot anions from pairing. So fast a quench leaves more disorder than a real glass has, and the composition may really crystallise or unmix.", "cells": 6, "density": {"method": "The volume that VASP's r²SCAN+rVV10 gave after the learned potential's quench.", "known_error": "It was 4% from the measured density (root mean square) in 45 oxide glasses and dense films.", "g_per_cm3": 5.63}, "thermal_conductivity": {"method": "Calculated by the harmonic theory of Allen and Feldman, in r²SCAN+rVV10 without spin, by our plane-wave PAW DFT code. That relaxed each cell's atoms again at its volume, to 0.003 eV/Å, and found its force constants by perturbation theory, at 500 eV and Γ. They were interpolated to 4×4×4 wavevectors, with the long-ranged forces of the Born charges. A mode's diffusivity sums its couplings to the others by the heat flux, and we gave that sum's delta function a Gaussian's standard deviation of 1.2 meV, which is four spacings of the lower half of the modes. The modes have Bose–Einstein statistics, and the structure is frozen at every temperature. Anharmonicity, the long free paths of sound waves, any electrons' heat and a film's interfaces are left out.", "known_error": "It usually reads low, and it failed its check on films. For about 55 bulk oxide glasses at room temperature, it gave a median 0.8 of the measured value, and 0.65 to 1.1 for eight in ten. About a quarter of those were measured as diffusivities, which we multiplied by our own heat capacities. For 19 oxide and nitride films the median was 0.8 too, but that range was 0.5 to 1.6, and it predicted the changes between one laboratory's films no better than assuming none. In–Zn and In–Ga–Zn oxides read 0.45 to 0.75, and no oxide of Hf or Zr could be checked. Other temperatures are nearly unchecked, and the cold values can be much lower still, as Si₃N₄'s was at 100 K.", "numerical_tests": "In tests on three to fourteen oxide cells each, other k-points, a higher cutoff or HSE06 moved the value at 300 K by under 2%. Twice the atoms moved Al₂O₃'s by 2%, and SiO₂'s by −1 ± 8%. VASP's force constants, with our own sum, agreed within 3% in two cells.", "at_300_k_w_per_m_k": 0.641, "its_standard_error_over_the_cells": 0.009, "by_cell_at_300_k_w_per_m_k": {"1": 0.638, "2": 0.634, "3": 0.634, "4": 0.612, "5": 0.649, "6": 0.682}, "thermal_diffusivity_at_300_k_mm2_per_s": 0.278, "by_temperature_w_per_m_k": {"100 K": 0.372, "150 K": 0.482, "200 K": 0.555, "250 K": 0.606, "300 K": 0.641, "400 K": 0.686, "500 K": 0.712, "600 K": 0.727}}, "minimum_thermal_conductivity": {"method": "Cahill and Pohl's formula, for comparison, with the speeds of sound from Voigt's averages of VASP's r²SCAN+rVV10 elastic constants. For those a learned potential proposed how the ions follow a strain.", "known_error": "For about 75 oxides and nitrides, the value at 300 K was a median 1.0 times the measured one, and 0.7 to 1.6 for eight in ten. Such cells' Young's moduli average about a fifth under the measured ones, so the speeds are probably a tenth low.", "longitudinal_and_transverse_speeds_km_per_s": [4.96, 2.61], "at_300_k_w_per_m_k": 0.92, "at_high_temperature_w_per_m_k": 1.0}, "thermodynamics": {"method": "Our harmonic sums over the same r²SCAN+rVV10 modes of our DFT code, at constant volume.", "known_error": "They weren't checked against measurements. They leave out anharmonicity, expansion, the glass transition and the configurational entropy.", "heat_capacity_j_per_g_k": {"100 K": 0.175, "150 K": 0.257, "200 K": 0.322, "250 K": 0.372, "300 K": 0.41, "400 K": 0.461, "500 K": 0.492, "600 K": 0.511}, "vibrational_entropy_at_300_k_j_per_k_and_mole_of_atoms": 19.4, "zero_point_energy_mev_per_atom": 74.7}, "vibrations": {"method": "Our sums over the same harmonic r²SCAN+rVV10 modes and Allen–Feldman diffusivities of our DFT code, with the cells pooled. A participation ratio is 1 where all atoms share a mode's energy equally.", "known_error": "They weren't checked against measurements. In four cells of various glasses, VASP's wavenumbers agreed within about 5 cm⁻¹ (root mean square). So small a cell describes the lowest band poorly, and overstates a localised mode's participation ratio.", "columns": ["per cent of the modes", "their mean diffusivity in mm²/s", "per cent of the conductivity at 300 K", "their mean participation ratio at Γ", "per cent of the infrared intensity at Γ, by the Born charges of every cell"], "by_wavenumber_per_cm": {"0 to 100": [9.7, 0.531, 25.3, 0.23, 1.1], "100 to 200": [19.0, 0.372, 33.6, 0.33, 5.5], "200 to 300": [15.2, 0.236, 15.9, 0.37, 10.1], "300 to 400": [11.9, 0.183, 8.6, 0.3, 11.2], "400 to 500": [11.5, 0.178, 7.0, 0.26, 14.0], "500 to 600": [11.3, 0.182, 6.0, 0.24, 15.0], "600 to 700": [7.0, 0.126, 2.1, 0.13, 7.6], "700 to 800": [2.9, 0.043, 0.2, 0.05, 3.8], "800 to 900": [4.4, 0.072, 0.5, 0.07, 11.2], "900 to 1000": [4.4, 0.103, 0.5, 0.08, 12.7], "1000 to 1100": [2.0, 0.094, 0.2, 0.06, 6.1], "1100 to 1200": [0.5, 0.073, 0.0, 0.03, 1.8]}}, "dielectric_response": {"method": "Perturbation theory in r²SCAN+rVV10 by our DFT code, on a shifted 2×2×2 mesh, with the ions' part from the harmonic modes at Γ. One soft mode can dominate that part in a cell, so these are medians over every cell.", "known_error": "These weren't themselves checked against measurements. In 356 oxide cells both constants were a median 2% above those of a method in VASP, whose static constant erred by about 25% against measured oxides. That one was 1.6 to 1.8 times too high for five of nine films with much La or Zr, and only 0.4 to 0.6 of the four highest measured constants, those of Nb₂O₅, SrTa₂O₆, LaLuO₃ and a bismuth borate.", "electronic_dielectric_constant": 3.71, "static_dielectric_constant": 11.9, "mean_born_charges_e": {"In": 3.28, "O": -1.97, "Si": 3.29, "Sn": 3.96}}, "run_times": ["r²SCAN+rVV10 relaxation, perturbation theory with a field and Allen–Feldman sums in our DFT code, 6 runs (96 to 99 atoms): 408 to 589 s each on 16 vCPUs (AMD EPYC)."]}